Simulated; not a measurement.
{"formula": "Cs4B9S9", "space_group": "P-1", "property": "surface energy and band edges", "of": {"face": "(0 0 1)", "termination": "Cs, with S at 0.41 Å and Cs at 0.97 Å beneath it as cut"}, "method": {"name": "r²SCAN on a slab, with HSE06 for the band edges that are marked so", "program": "dft", "known_error": "In our tests on ten faces, ionisation energies were on average 0.4 eV off in HSE06 and 0.8 in r²SCAN, and up to 1.1 and 1.7 too low (MgO), and seven faces' affinities 0.3 and 0.4 eV off on average, and up to 0.9 and 1.2; the surface energy is untested."}, "notes": ["The band edges are the crystal's own, and leave out the face's states in the gap.", "The cut breaks 13.6 Cs–S (3.56 to 4.10 Å) bonds per nm², besides 3.9 Cs–B (3.75 to 3.80 Å) contacts, for the two new faces together.", "The slab is bare and stoichiometric. A learned potential (PET-OMat) chose its cut and starting positions, from which r²SCAN relaxed it, with its middle held. A reconstruction may have been missed.", "The remaining notes are on the crystal's structure and ground state.", "The gap in r²SCAN is typically 20 to 30% too narrow, by our tests."], "structure": {"cell": {"a": 10.432, "b": 10.465, "c": 10.966, "alpha": 103.44, "beta": 92.16, "gamma": 109.7}, "sites": [["Cs", "2i", 0.0108, 0.1492, 0.3786], ["Cs", "2i", 0.3706, 0.1137, 0.13], ["Cs", "2i", 0.3821, 0.3156, 0.7594], ["Cs", "2i", 0.3787, 0.7445, 0.5297], ["B", "2i", 0.024, 0.3787, 0.8772], ["B", "2i", 0.0315, 0.6618, 0.98], ["B", "2i", 0.0413, 0.4906, 0.1456], ["B", "2i", 0.1332, 0.5615, 0.9179], ["B", "2i", 0.1395, 0.454, 0.0222], ["B", "2i", 0.1414, 0.628, 0.0843], ["B", "2i", 0.1793, 0.8522, 0.3007], ["B", "2i", 0.2302, 0.8237, 0.8565], ["B", "2i", 0.2574, 0.4288, 0.2501], ["S", "2i", 0.0107, 0.232, 0.7362], ["S", "2i", 0.0851, 0.8353, 0.9433], ["S", "2i", 0.1079, 0.4749, 0.2985], ["S", "2i", 0.2577, -0.0007, 0.4314], ["S", "2i", 0.2688, 0.6593, 0.8333], ["S", "2i", 0.2823, 0.776, 0.1935], ["S", "2i", 0.2864, 0.4115, 0.0812], ["S", "2i", 0.3296, 0.9651, 0.7981], ["S", "2i", 0.3697, 0.4067, 0.3607]], "relaxed_in": "r²SCAN", "starting_structure": "a measured one from the Crystallography Open Database", "slab": {"atoms": 88, "thickness_A": 21.2, "surface_cell": {"a": 10.43, "b": 10.46, "gamma": 109.7}}}, "values": {"surface_energy_J_per_m2": 0.16, "ionisation_energy_eV": 4.63, "electron_affinity_eV": 1.17, "ionisation_energy_hse06_eV": 5.07, "electron_affinity_hse06_eV": 0.94, "gap_at_face_eV": 3.26, "filled_surface_states_above_valence_top_eV": 0.2, "tensile_surface_stress_averaged_over_directions_N_per_m": 0.0, "outer_atoms_move_out_from_slab_middle_A": {"Cs": -0.06}}, "ground_state": {"method": "r²SCAN", "program": "dft", "energy_above_hull_meV_per_atom": 0, "magnetic_order": "none"}, "notes_on_the_results": {"notes": ["Another cut of this face gives 0.16 J/m²."]}, "run_times": {"this_property": ["The learned potential PET-OMat, first guess at the structure, which DFT may not use (44 atoms): 14 s on 4 vCPUs (AMD EPYC).", "The learned potential PET-OMat, screening and relaxations of candidate slabs, 4 runs: from 2.3 min (at most 128 atoms, 1 face) to 7.5 min (at most 128 atoms, 12 faces) on 16 vCPUs, summing to 17 min.", "r²SCAN relaxation in a fixed cell, 9 runs (4 k-points, cell with vacuum): from 31 s (44 atoms, 5 steps) to 1.8 min (88 atoms, 7 steps) on 16 vCPUs (Intel Xeon), summing to 11 min.", "r²SCAN single point, 16 runs: from 8 s (44 atoms, 12 k-points) to 2.0 min (132 atoms, 4 k-points, cell with vacuum) on 16 vCPUs, summing to 10 min.", "r²SCAN single point with band energies, 5 runs: from 10 s (44 atoms, 8 k-points, bands at 1 k-point) to 4.8 min (132 atoms, 4 k-points, bands at 14 k-points, cell with vacuum) on 16 vCPUs (Intel Xeon), summing to 11 min.", "HSE06 single point with band energies (44 atoms, 8 k-points, bands at 1 k-point): 34 s on 32 vCPUs (Intel Xeon).", "HSE06 single point, 4 runs (cell with vacuum): from 49 s (44 atoms, 4 k-points) to 3.8 min (88 atoms, 4 k-points) on 16 vCPUs, summing to 9.6 min.", "Together these used 16 vCPU-hours.", "These runs were for 5 cuts of its faces together."]}}